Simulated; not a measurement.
{"formula": "Mg3Pd4Ga", "space_group": "I4/mmm", "property": "surface energy and work function", "of": {"face": "(0 0 1)", "terminations": ["2 Pd, with MgGa at 1.57 Å beneath it as cut", "2 Mg, with 2 Pd at 1.71 Å beneath it as cut"]}, "method": {"name": "r²SCAN on a slab", "program": "dft", "known_error": "In our r²SCAN tests, work functions were 0.2 eV too low on average and up to 0.7 (37 faces of 16 crystals), and five elements' mean surface energies within 21% of measurement; compounds' are untested."}, "notes": ["The surface stress is rough: in our test on one face of a metal, it went from 0.8 to 1.9 N/m with the mesh and the thickness.", "The cut breaks 42.9 Mg–Pd (2.75 Å) bonds per nm², for the two new faces together.", "The slab's two sides differ, so its energy and stress are their means, and any pair of numbers is in the order of the terminations.", "The slab is bare and stoichiometric. A learned potential (PET-OMat) chose its cut and starting positions, from which r²SCAN relaxed it, with its middle held. A reconstruction may have been missed, and no other thickness was tried."], "structure": {"cell": {"a": 4.32, "c": 13.125}, "sites": [["Mg", "2a", 0, 0, 0], ["Mg", "4e", 0, 0, 0.2501], ["Pd", "8g", 0, 0.5, 0.1198], ["Ga", "2b", 0, 0, 0.5]], "relaxed_in": "r²SCAN", "starting_structure": "a calculated one from the Alexandria database", "slab": {"atoms": 16, "thickness_A": 13.1, "surface_cell": {"a": 4.32, "b": 4.32, "gamma": 90.0}}}, "values": {"mean_surface_energy_J_per_m2": 1.54, "work_function_eV": [4.67, 3.4], "mean_tensile_surface_stress_averaged_over_directions_N_per_m": 1.3, "outer_atoms_move_out_from_slab_middle_A": [{"Pd": -0.06}, {"Mg": -0.08}]}, "ground_state": {"method": "r²SCAN", "program": "dft", "energy_above_hull_meV_per_atom": 1, "magnetic_order": "none"}, "notes_on_the_results": {"notes": ["Another cut of this face gives 1.52 J/m².", "Another cut of this face gives 1.48 J/m²."]}, "run_times": {"this_property": ["The learned potential PET-OMat, first guess at the structure, which DFT may not use (8 atoms): 8 s on 4 vCPUs (AMD EPYC).", "The learned potential PET-OMat, screening and relaxations of candidate slabs, 3 runs (at most 112 atoms): from 34 s (1 face) to 3.6 min (14 faces) on 16 vCPUs (AMD EPYC), summing to 4.8 min.", "r²SCAN relaxation in a fixed cell, 7 runs (cell with vacuum): from 12 s (16 atoms, 81 k-points, 4 steps) to 3.1 min (48 atoms, 25 k-points, 4 steps) on 16 vCPUs, summing to 6.8 min.", "r²SCAN single point, 9 runs: from 20 s (32 atoms, 81 k-points, cell with vacuum) to 4.2 min (48 atoms, 56 k-points, cell with vacuum) on 16 vCPUs, summing to 8.5 min.", "r²SCAN single point, 4 runs: from 63 s (16 atoms, 169 k-points, cell with vacuum) to 3.0 min (8 atoms, 1,664 k-points) on 4 vCPUs (Intel Xeon), summing to 7.1 min.", "Together these used 5.8 vCPU-hours.", "These runs were for 7 cuts of its faces together."]}}